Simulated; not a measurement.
{"subject": "Diffusion of the Si interstitial along the coincidence interface of B20 CoSi(001) with O-terminated α-quartz SiO2(0001)", "series": ["Interstitials diffusing along the coincidence interface of B20 CoSi(001) with O-terminated α-quartz SiO2(0001), in which the moving element changes", "Diffusion of the Si interstitial along interfaces of CoSi (B20), in which the liner or cap changes"], "method": "Plane-wave PAW r²SCAN, at a cutoff of 540 eV, with no spin–orbit coupling, zero-point energy, tunnelling or entropy. The periodic cell has 281 sites and one defect, 8.8 Å from its images. Its size is fixed, as are the atoms at its second interface, 11.4 Å away. The perfect crystal's cell has 128 sites, and meshes that are about as dense. A learned potential proposed the defect's forms and the hops between them, some of several atoms at once, from 4.5 Å into the CoSi, where heights are negative, to 1.0 Å beyond the interface. Any Si site of the SiO2 in that zone counted as the wire's do. An optimiser of ours then relaxed on r²SCAN's forces the forms that might be lowest, and the forms and saddles of the lowest routes, aiming at 0.03 eV/Å, on 3 k-points and with a Gaussian smearing of 0.25 eV. Those runs had no spin. Hops in which atoms pass from site to site in a ring round the cell, or that take an antisite about half its width from the rest of the defect, were left out. Each relaxed hop was traced from end to end, in steps that move no atom by more than about 1 Å, so a short one may have no points but its ends and its top. No frequencies were calculated. Each energy is a single point on 18 k-points, with a search for lower electronic states, extrapolated from a smearing of 0.15 eV. There the program solves a few k-points and interpolates to the rest, and the search's trials take a coarser mesh. The other methods are such single points on r²SCAN's deciding structures, on 18 k-points, scaled to their own volume of CoSi: PBEsol (510 eV, lengths × 1.0007) and RPBE (510 eV, lengths × 1.0174). Lengths, charges and moments are r²SCAN's. A route is a chain of hops that carries the defect on without end, at least partly along the named direction, and its migration barrier is its highest point over that defect's lowest form. Forms with Si on the other element's site, beside an extra atom of that, were sought too, and a barrier counts from one if it's lowest. Hops to them weren't sought systematically, though any that turned up count, and that atom wasn't followed away. The clean interface has the crystal's composition, and a strongly bound defect may mean that a real one doesn't. Each migration barrier counts from the lowest state in its own cell, so where the interface binds the mover it can have a higher one than the crystal and still carry more.", "known_errors": "In random cases without a gap, a second search, twice as hard and on another potential, changed the easiest direction's value by 0.03 eV on average (2% of the mean value), and by over 0.1 eV in 4 of 32, and the other direction's by 0.02 eV on average (1% of the mean value), and by over 0.1 eV in 3 of 32. In tests, mostly of metals' grain boundaries, a new search in a cell of about twice the area changed the easiest direction's value by 0.15 eV on average (8% of the mean value), and by over 0.1 eV in 7 of 12, and the other direction's by 0.13 eV on average (6% of the mean value), and by over 0.1 eV in 3 of 11. One ordered boundary or interface at 0 K isn't a real one, which is more disordered and has many routes.", "lab_check": "This sort missed its lab check, of activation energies along wires' interfaces. Differences between liners or caps were off by 0.39 eV, or 128% of their measured size. Real liners and caps are often amorphous, and ours are crystals.", "clean_interface": {"method": "r²SCAN", "surface_cells_of_wire_and_partner": [8, 7], "angle_between_their_shortest_lattice_vectors_deg": 0.0, "wire_strain_percent": 0, "partner_principal_strains_percent": [2.9, 1.8], "wire_thickness_A": 11.4, "partner_thickness_A": 11.0, "wire_atoms_in_a_full_layer": 32, "wire_atoms_added_at_the_interface": 2, "wires_outer_layers": [{"atoms": 34, "spacing_from_the_partners_first_layer_A": 1.99}], "pairs_across_the_interface": {"Co-O": {"shortest_A": 1.89, "within_2.3_A": {"pairs_per_nm2": 2.6, "mean_A": 2.13}}, "Co-Si": {"shortest_A": 3.05}, "Si-O": {"shortest_A": 1.63, "within_2.12_A": {"pairs_per_nm2": 9.1, "mean_A": 1.69}}, "Si-Si": {"shortest_A": 2.9}}, "work_of_parting_one_layer_within_the_wire_J_m2": 3.19, "partner": "Every layer of it has distorted, by 0.24 to 0.76 Å.", "doubts": ["Some of these results are doubtful; see the notes after them."], "found_by": "learned potentials' searches over translations and the number of the wire's formula units, with the lowest forms relaxed in r²SCAN. The orientation and termination were chosen, and the interface was kept sharp.", "antisites": "The clean interface already has Si on a site of the crystal's Co (0.2 Å from the plane) and Co on a site of the crystal's Si (1.7 Å from the plane). Sites here are named by their atoms in the clean cell. So a guest or vacancy in such an atom's place is really on the other sublattice, and its binding includes that antisite's removal, while the other element in its place restores the crystal's order.", "notes_on_the_results": {"doubts": ["It has an electronic state 2.21 eV a cell below the one in which it was relaxed."]}}, "doubts": ["Some of these results are doubtful; see the notes after them."], "in_the_perfect_crystal": [{"defect": "the Si interstitial", "searched": {"PET-MAD": {"starts": 164, "forms": 5, "paths": 324}, "r²SCAN": {"forms": 5, "paths": 12, "further_tops_looked_at": 16}}, "forms": [{"form": "A", "antisites": ["Si on Co"], "atoms_between_sites": ["Co"], "Si_atom_farthest_off_a_site": {"neighbours_A": {"Co": [2.04, 2.46, 2.46, 2.46], "Si": [2.27, 2.43, 2.43, 2.43]}, "next_atom_beyond_those_A": 2.78, "Voronoi_volume_A3": 10.9, "from_the_nearest_Si_site_A": 2.07, "Bader_charge_e": 0.74}, "host_atoms_well_off_their_sites": 2, "over_the_lowest_form_eV": {"r²SCAN": 0.0}}, {"form": "B", "atoms_between_sites": ["Si"], "Si_atom_farthest_off_a_site": {"neighbours_A": {"Co": [2.12, 2.32, 2.32, 2.32, 2.47, 2.47, 2.47], "Si": [2.15, 2.15, 2.15]}, "next_atom_beyond_those_A": 3.4, "Voronoi_volume_A3": 8.9, "from_the_nearest_Si_site_A": 1.57}, "host_atoms_well_off_their_sites": 1, "over_the_lowest_form_eV": {"r²SCAN": 0.55}}, {"form": "C", "atoms_between_sites": ["Si", "Si"], "Si_atom_farthest_off_a_site": {"neighbours_A": {"Co": [2.14, 2.21, 2.26, 2.37, 2.38, 2.38], "Si": [2.14, 2.17, 2.19]}, "next_atom_beyond_those_A": 2.99, "Voronoi_volume_A3": 9.0, "from_the_nearest_Si_site_A": 1.23}, "host_atoms_well_off_their_sites": 2, "over_the_lowest_form_eV": {"r²SCAN": 0.59}}, {"form": "D", "antisites": ["Si on Co"], "atoms_between_sites": ["Co"], "Si_atom_farthest_off_a_site": {"neighbours_A": {"Co": [2.03, 2.29, 2.37, 2.42, 2.55], "Si": [2.21, 2.41, 2.44, 2.63, 2.65, 2.66]}, "next_atom_beyond_those_A": 3.22, "Voronoi_volume_A3": 10.2, "from_the_nearest_Si_site_A": 1.82}, "host_atoms_well_off_their_sites": 2, "over_the_lowest_form_eV": {"r²SCAN": 0.75}}, {"form": "E", "antisites": ["Si on Co"], "atoms_between_sites": ["Co", "Si"], "Si_atom_farthest_off_a_site": {"neighbours_A": {"Co": [2.03, 2.2, 2.33, 2.6], "Si": [2.27, 2.43, 2.46, 2.5, 2.51]}, "next_atom_beyond_those_A": 2.85, "Voronoi_volume_A3": 10.3, "from_the_nearest_Si_site_A": 1.98, "Bader_charge_e": 0.6}, "host_atoms_well_off_their_sites": 3, "over_the_lowest_form_eV": {"r²SCAN": 0.78}}], "main_hops": [{"hop": 1, "between_forms": ["C", "B"], "atoms_that_move_A": [["Si", 0.42]], "Si_at_the_top": {"neighbours_A": {"Co": [2.06, 2.08, 2.42, 2.44, 2.47, 2.56], "Si": [2.14, 2.31, 2.33]}, "next_atom_beyond_those_A": 2.69, "Voronoi_volume_A3": 9.6}, "top": "Its higher end, as no barrier was found between the two.", "top_over_its_two_ends_eV": {"r²SCAN": [0.0, 0.03]}, "top_over_the_lowest_form_eV": {"r²SCAN": 0.59}}, {"hop": 2, "between_forms": ["C", "B"], "atoms_that_move_A": [["Si", 1.33], ["Si", 0.86]], "Si_at_the_top": {"neighbours_A": {"Co": [2.08, 2.19, 2.23, 2.34, 2.43], "Si": [2.12, 2.27, 2.37]}, "next_atom_beyond_those_A": 2.87, "Voronoi_volume_A3": 9.7}, "top_over_its_two_ends_eV": {"r²SCAN": [0.22, 0.25]}, "top_over_the_lowest_form_eV": {"r²SCAN": 0.8}}], "lowest_route_in_any_direction": {"hops_in_a_repeat": 4, "repeat_A": 4.38, "highest_hop": 2, "migration_barrier_eV": {"r²SCAN": 0.8, "PBEsol": 0.77, "RPBE": 0.69}}}], "at_the_interface": [{"defect": "the Si interstitial", "searched": {"PET-MAD": {"starts": 396, "forms": 120, "paths": 967}, "r²SCAN": {"forms": 36, "paths": 7, "further_tops_looked_at": 20}}, "forms": [{"form": "A", "antisites": ["Si on Co"], "atoms_between_sites": ["Co"], "Si_atom_farthest_off_a_site": {"height_A": -1.83, "neighbours_A": {"Co": [2.24, 2.29, 2.3, 2.38, 2.39, 2.43], "Si": [2.59, 2.6, 2.66, 2.69, 2.75, 2.76]}, "next_atom_beyond_those_A": 3.05, "Voronoi_volume_A3": 11.2, "from_the_nearest_Si_site_A": 2.37, "Bader_charge_e": 0.49, "moment_muB": -0.01}, "host_atoms_well_off_their_sites": 2, "over_the_lowest_form_eV": {"r²SCAN": 0.0}}, {"form": "B", "atoms_between_sites": ["Si"], "Si_atom_farthest_off_a_site": {"height_A": -2.04, "neighbours_A": {"Co": [2.14, 2.21, 2.21, 2.22, 2.26, 2.36], "Si": [2.48, 2.5, 2.56, 2.69, 2.75]}, "next_atom_beyond_those_A": 3.1, "Voronoi_volume_A3": 9.9, "from_the_nearest_Si_site_A": 2.34, "Bader_charge_e": 0.77, "moment_muB": 0.01}, "host_atoms_well_off_their_sites": 1, "over_the_lowest_form_eV": {"r²SCAN": 0.28}}, {"form": "C", "atoms_between_sites": ["O", "Si", "Si"], "Si_atom_farthest_off_a_site": {"height_A": -1.81, "neighbours_A": {"Co": [2.19, 2.24, 2.25, 2.32, 2.44, 2.48], "Si": [2.52, 2.68, 2.7, 2.74]}, "next_atom_beyond_those_A": 2.78, "Voronoi_volume_A3": 11.1, "from_the_nearest_Si_site_A": 2.12, "Bader_charge_e": 0.65, "moment_muB": 0.01}, "host_atoms_well_off_their_sites": 2, "over_the_lowest_form_eV": {"r²SCAN": 0.4}}, {"form": "D", "atoms_between_sites": ["Si"], "Si_atom_farthest_off_a_site": {"height_A": -2.02, "neighbours_A": {"Co": [2.21, 2.22, 2.23, 2.29, 2.29, 2.33], "Si": [2.51, 2.52, 2.55, 2.68, 2.69]}, "next_atom_beyond_those_A": 2.97, "Voronoi_volume_A3": 10.2, "from_the_nearest_Si_site_A": 2.32, "Bader_charge_e": 0.66, "moment_muB": 0.02}, "host_atoms_well_off_their_sites": 1, "over_the_lowest_form_eV": {"r²SCAN": 0.4}}, {"form": "E", "atoms_between_sites": ["Co", "O", "O", "O", "Si", "Si", "Si"], "Si_atom_farthest_off_a_site": {"height_A": -0.65, "neighbours_A": {"O": [1.67]}, "next_atom_beyond_those_A": 2.2, "Voronoi_volume_A3": 11.7, "from_the_nearest_Si_site_A": 1.39, "Bader_charge_e": 1.26, "moment_muB": -0.03}, "host_atoms_well_off_their_sites": 5, "over_the_lowest_form_eV": {"r²SCAN": 0.42}}, {"form": "F", "atoms_between_sites": ["Co", "O", "O", "O", "Si", "Si", "Si"], "Si_atom_farthest_off_a_site": {"height_A": 0.33, "neighbours_A": {"O": [1.64, 1.69]}, "next_atom_beyond_those_A": 2.15, "Voronoi_volume_A3": 11.4, "from_the_nearest_Si_site_A": 2.03, "Bader_charge_e": 1.97, "moment_muB": -0.01}, "host_atoms_well_off_their_sites": 3, "over_the_lowest_form_eV": {"r²SCAN": 0.89}}, {"form": "G", "atoms_between_sites": ["O", "O", "O", "Si", "Si", "Si", "Si"], "Si_atom_farthest_off_a_site": {"height_A": -0.39, "neighbours_A": {"O": [1.64]}, "next_atom_beyond_those_A": 2.14, "Voronoi_volume_A3": 11.2, "from_the_nearest_Si_site_A": 1.83, "Bader_charge_e": 1.41, "moment_muB": 0.03}, "host_atoms_well_off_their_sites": 6, "over_the_lowest_form_eV": {"r²SCAN": 0.93}}, {"form": "H", "atoms_between_sites": ["O", "Si", "Si", "Si"], "Si_atom_farthest_off_a_site": {"height_A": 0.12, "neighbours_A": {"O": [1.64, 1.81]}, "next_atom_beyond_those_A": 2.13, "Voronoi_volume_A3": 11.7, "from_the_nearest_Si_site_A": 1.91, "Bader_charge_e": 1.83, "moment_muB": 0.03}, "host_atoms_well_off_their_sites": 4, "over_the_lowest_form_eV": {"r²SCAN": 1.04}}], "main_hops": [], "lowest_route_along_[100]": "None was finished.", "lowest_route_along_[010]": "None was finished."}], "no_result": "These searches give no migration barrier along the interface.", "notes_on_the_results": {"doubts": ["For the Si interstitial, at the interface: its lowest form has an atom on another element's site, and might come apart.", "For the Si interstitial, at the interface: in r²SCAN, PBEsol and RPBE, the cell without the defect is magnetic, which may be an artefact.", "For the Si interstitial, at the interface: the final single point at its lowest form is magnetic, which lowers it by 2.03 eV in r²SCAN and 0.16 eV in RPBE, and it wasn't relaxed in that state.", "For the Si interstitial, in the perfect crystal: its lowest form has an atom on another element's site, and might come apart.", "r²SCAN gives CoSi moments here that are probably that functional's error, and which have moved its values at such interfaces by up to about 30%. So the other methods are the better guide."]}, "run_times": ["search for forms and paths on the learned potential PET-MAD (282 atoms): 36,080 s on 16 vCPUs (AMD EPYC).", "r²SCAN relaxations of forms, paths and saddles in the DFT code, 56 runs (282 atoms): 502 to 9,564 s each on 16 vCPUs (AMD EPYC, AMD EPYC 9755, Intel Xeon, Intel Xeon 6975P-C, Intel Xeon Platinum 8259CL, Intel Xeon Platinum 8375C, Intel Xeon Platinum 8488C).", "search for forms and paths on the learned potential PET-MAD, 22 runs (129 to 282 atoms): 2 to 13,257 s each on 8 vCPUs (AMD EPYC, Intel Xeon).", "r²SCAN single point, with a search for lower electronic states, in the DFT code, 14 runs (129 to 282 atoms): 38 to 630 s each on one H100.", "PBEsol stresses of the perfect crystal, for its lattice, in the DFT code (8 atoms): 11 s on 16 vCPUs (AMD EPYC).", "PBEsol single point, with a search for lower electronic states, in the DFT code, 3 runs (129 to 282 atoms): 27 to 115 s each on one H100.", "RPBE stresses of the perfect crystal, for its lattice, in the DFT code (8 atoms): 11 s on 16 vCPUs (AMD EPYC).", "RPBE single point, with a search for lower electronic states, in the DFT code, 3 runs (129 to 282 atoms): 23 to 187 s each on one H100.", "r²SCAN single point, with a search for lower electronic states, in the DFT code, 2 runs (128 to 281 atoms): 40 to 598 s each on one H200.", "PBEsol single point, with a search for lower electronic states, in the DFT code, 2 runs (128 to 281 atoms): 23 to 128 s each on one H200.", "RPBE single point, with a search for lower electronic states, in the DFT code, 2 runs (128 to 281 atoms): 27 to 135 s each on one H200.", "r²SCAN relaxations of forms, paths and saddles in the DFT code, 27 runs (129 atoms): 138 to 3,674 s each on 8 vCPUs (AMD EPYC, AMD EPYC 9755, Intel Xeon, Intel Xeon 6975P-C)."]}